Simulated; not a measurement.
{"formula": "MnCoRhZn", "space_group": "F-43m", "property": "magnetocrystalline anisotropy and orbital moments", "method": {"name": "r²SCAN with spin–orbit coupling, in the projected form, by second variation, summed by tetrahedra", "program": "dft", "known_error": "On 20 ferromagnetic metals in our tests, given their measured structures and orders, it had the measured easy direction for 16 and the anisotropy constant within a factor of two for 10, but another order can reverse its sign. r²SCAN has no unique form for spins that can tilt. On 60 random magnets with small cells, in the DFT code but with smearing, older PAW data and coarser k-meshes, the spin–orbit part in its multicollinear form, which we trust less, differed from the projected form's by a median of 21%, and had the other sign for 6. In the projected form, second variation came within 10% of self-consistent runs for 56 of the 58 of those that had both."}, "notes": ["The anisotropy is for 0 K, and includes the dipolar energy. We haven't tested the orbital moments against measurements.", "The remaining notes are on the crystal's structure and ground state.", "r²SCAN puts the magnetic metals Cr, Fe and Co too low in energy beside many of their compounds, so one that has been made can seem unstable, most of all where that element is among its competing phases.", "r²SCAN can give a metal moments that are too large, or that the real one lacks, and can choose the wrong order."], "caution": "The crystal's structure or ground state is in some doubt; see the notes after the results.", "structure": {"cell": {"a": 5.914}, "sites": [["Mn", "4a", 0, 0, 0], ["Co", "4c", 0.25, 0.25, 0.25], ["Rh", "4d", 0.75, 0.75, 0.75], ["Zn", "4b", 0.5, 0.5, 0.5]], "relaxed_in": "r²SCAN", "starting_structure": "a calculated one from the Open Quantum Materials Database"}, "values": {"anisotropy_constant_MJ_per_m3": 1.22, "anisotropy_energy_meV_per_magnetic_atom": 0.2, "easy_axis": "[1 −1 1]", "direction_is_clear_of_the_k_point_error": true, "orbital_moments_μB": {"spins along [1 −1 1]": {"Mn": 0.017, "Co": 0.053, "Rh": -0.011}, "spins along [110]": {"Mn": 0.019, "Co": 0.055, "Rh": 0.005}}}, "ground_state": {"method": "r²SCAN", "program": "dft", "energy_above_hull_meV_per_atom": 91, "magnetic_order": "antiferromagnetic"}, "notes_on_the_results": {"notes": ["In the calculated order, spins are opposed in 1/4 of the Co–Mn pairs at 2.56 Å. The real crystal's pattern can be another.", "Spin–orbit coupling is added to the collinear state by second variation. In r²SCAN the spin moments within atomic spheres are Mn ±3.60, Co ±1.55, Rh ±0.12 μB. The magnetic atoms are taken to be those of Mn and Co.", "The easy axis is [1 −1 1]. Spins at right angles to it, along [110], cost 0.197 meV per magnetic atom more, so K = 1.22 MJ/m³, to within about 0.05 from the k-points and how they are summed. The order has less symmetry than the crystal, and this is for the domain whose spins are reversed by the shortest step along [101] and kept by that along [011].", "In meV per magnetic atom, the energy along [110] less that along [1 −1 1] is made of +0.287 from spin–orbit coupling in second variation with smearing, +0.016 from removing the smearing and −0.106 from the dipolar fields between the atoms (without a sample's shape). Half the change in each element's spin–orbit energy is Mn +0.032, Co +0.085, Rh +0.147, Zn +0.010. That splits what two elements cause together equally between them, and would add up to the first part if second order were exact.", "Orbital moments are means over a site's atoms, projected on orthogonalised (Löwdin) atomic orbitals, in second variation, and positive where parallel to the atom's spin.", "The dipolar part is summed over the spin density of the run without spin–orbit coupling. It leaves out each atom's field on itself, taking an atom to be all the points that lie nearest to it.", "In its projected form, r²SCAN sees the spin density only along the direction that is being tested, so a tilt of the spins away from that direction has no exchange field.", "The finest k-mesh has 10,584 points. The directions' energies are summed on it by tetrahedra, which have no smearing but converge more slowly with the k-mesh. The density, the spin and orbital moments and the elements' shares have a Gaussian smearing of 0.1 eV. The PAW data and the cutoff, of 561 eV, are the defaults of the DFT code.", "The remaining notes are on the crystal's structure and ground state.", "In its magnetic order, a distortion strains the crystal by up to 1.3% and shifts atoms by up to 0.03 Å, which is averaged out in the structure that is given."]}, "run_times": {"this_property": ["r²SCAN single point (8 atoms, 392 k-points, spin-polarised): 60 s on 4 vCPUs (Intel Xeon).", "NumPy and SciPy, dipolar sum over the spin density: 6 s on 4 vCPUs (Intel Xeon).", "r²SCAN single point with force-theorem magnetic anisotropy, continued from the converged state, 3 runs (8 atoms, 392 k-points, spin-polarised): from 2.6 min to 23 min (10,584-point k-mesh for the non-self-consistent bands) on 4 vCPUs (Intel Xeon), summing to 34 min.", "Together these used 2.4 vCPU-hours."]}}